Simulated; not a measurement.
{"formula": "La2InN3", "space_group": "C2/c", "property": "refractive index and optical absorption", "method": {"name": "r²SCAN by independent particles, moved to HSE06's gap, without excitons, local fields, phonons or spin–orbit coupling", "program": "dft", "known_error": "In our tests on 54 crystals with direct gaps over 1.2 eV, it missed the refractive index measured below the gap by 3% on average, while Abbe numbers were about a quarter too high, and absorption near the edge was often only half the measured."}, "notes": ["r²SCAN misplaces the f levels of La, so the transitions from or to them are unreliable.", "The onsets share the error of HSE06's gap. In our tests on 150 semiconductors to which it gave 1 to 4 eV, HSE06 missed the measured gap by 0.3 eV on average, and was up to about 1 eV too narrow in ionic ones.", "The remaining notes are on the crystal's structure and ground state.", "The gap in r²SCAN is typically 20 to 30% too narrow, by our tests."], "values": {"refractive_index_at_long_wavelengths": 2.69, "electronic_permittivity": 7.24, "refractive_index_at_589_nm": 2.92, "refractive_index_at_589_nm_by_polarisation": {"at 43° from c": 2.79, "at 47° from a": 2.87, "along b": 3.08}, "birefringence_at_long_wavelengths": 0.213, "birefringence_at_589_nm": 0.288, "abbe_number": null, "onset_of_direct_absorption_at_1_per_μm_eV": 2.68, "onset_above_band_gap_eV": 0.07, "onset_of_direct_absorption_at_10_per_μm_eV": 3.1, "direct_absorption_at_589_nm_per_μm": 0, "efficiency_of_an_ideal_solar_cell_0.5_μm_thick_by_direct_absorption_percent": 8.8}, "structure": {"cell": {"a": 5.991, "b": 11.255, "c": 12.42, "beta": 94.38}, "sites": [["La", "8f", 0.2175, 0.1112, 0.4254], ["La", "8f", 0.2311, 0.2064, 0.8561], ["In", "8f", 0.2189, 0.497, 0.3391], ["N", "4e", 0, 0.6227, 0.25], ["N", "4e", 0, 0.9662, 0.25], ["N", "8f", 0.148, 0.3155, 0.3845], ["N", "8f", 0.1854, 0.1073, 0.023]], "relaxed_in": "r²SCAN", "starting_structure": "a guess, made by putting other elements into another crystal's structure, and relaxing or resizing it with learned potentials"}, "ground_state": {"method": "r²SCAN", "program": "dft", "energy_above_hull_meV_per_atom": 40, "magnetic_order": "none"}, "notes_on_the_results": {"notes": ["Every transition is moved up by 0.57 eV, which makes the least direct gap 2.61 eV, as in HSE06. That is also its band gap.", "The transition across r²SCAN's least direct gap, at Γ, is weak: its Kane energy 2|p|²/m is 0.71 eV, as a mean over polarisations. The first transition at that point whose mean Kane energy is 1 eV or more lies 0.34 eV higher.", "Some polarisation reaches 1 per μm at 2.63 eV, and at 2.87 eV all of them do, a spread of 0.24 eV. The first polarisation lies at 16° from a and the last along b, 90° apart.", "Up to 10 eV, the mean ε₂, smoothed by 0.1 eV, has a peak of 11 at 5.2 eV.", "The mean index rises by 0.2390 from 656 to 486 nm, for an Abbe number of 8.0, which doesn't count, since the crystal absorbs at or near those wavelengths.", "Sunlight (AM1.5G) offers 4.9 mA/cm² above the band gap of 2.61 eV, of which a film 500 nm thick on a mirror, with no reflection at its front, absorbs 4.1. With only the radiative loss of a perfect absorber with that gap, a film's efficiency would be 8.8%."]}, "run_times": {"this_property": ["HSE06 single point with band energies (24 atoms, 24 k-points, bands at 4 k-points): 37 s on 16 vCPUs (AMD EPYC).", "r²SCAN single point with independent-particle optics (24 atoms, 48 k-points, 280 bands, k·p interpolation between the k-points): 3.2 min on 4 vCPUs (Intel Xeon).", "r²SCAN single point with independent-particle optics (24 atoms, 48 k-points, 1 k-point for the optics, 133 empty bands): 53 s on 4 vCPUs (AMD EPYC).", "Together these used 26 vCPU-minutes."]}}